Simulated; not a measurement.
{"formula": "K3Ag2CeCl9", "space_group": "P-3m1", "property": "refractive index and optical absorption", "method": {"name": "r²SCAN+rVV10 by independent particles, moved to HSE06's gap, without excitons, local fields, phonons or spin–orbit coupling", "program": "dft", "known_error": "In our tests on 54 crystals with direct gaps over 1.2 eV, it missed the refractive index measured below the gap by 3% on average, while Abbe numbers were about a quarter too high, and absorption near the edge was often only half the measured."}, "notes": ["The onsets share the error of HSE06's gap. In our three tests on gaps that end in an empty f level, HSE06 without spin–orbit coupling lay 0 to 1.1 eV above the measured optical gap.", "The remaining notes are on the crystal's structure and ground state.", "r²SCAN+rVV10 puts Cu's and Ag's filled d levels too high, so such a compound's gap is typically 1 to 2 eV too narrow, and can close."], "caution": "Some of these results are doubtful; see the notes after them.", "structure": {"cell": {"a": 7.368, "c": 9.367}, "sites": [["K", "1a", 0, 0, 0], ["K", "2d", "1/3", "2/3", 0.2482], ["Ag", "2d", "1/3", "2/3", 0.8403], ["Ce", "1b", 0, 0, 0.5], ["Cl", "3e", 0.5, 0, 0], ["Cl", "6i", 0.1652, 0.8348, 0.6682]], "relaxed_in": "r²SCAN+rVV10", "starting_structure": "a calculated one from the Alexandria database"}, "values": {"refractive_index_at_long_wavelengths": 2.22, "electronic_permittivity": 4.91, "refractive_index_at_589_nm": 1.2, "refractive_index_at_589_nm_by_polarisation": {"across c": 1.24, "along c": 1.12}, "birefringence_at_long_wavelengths": 0.139, "birefringence_at_589_nm": 0.125, "abbe_number": null, "onset_of_direct_absorption_at_1_per_μm_eV": 1.41, "onset_above_band_gap_eV": 0.33, "onset_of_direct_absorption_at_10_per_μm_eV": 1.54, "direct_absorption_at_589_nm_per_μm": 13, "efficiency_of_an_ideal_solar_cell_0.5_μm_thick_by_direct_absorption_percent": 23.9}, "ground_state": {"method": "r²SCAN+rVV10", "program": "dft", "energy_above_hull_meV_per_atom": 64, "magnetic_order": "none"}, "notes_on_the_results": {"notes": ["Every transition is moved up by 0.91 eV, which makes the least direct gap 1.16 eV, as in HSE06. The band gap in HSE06 is 1.08 eV, and without phonons nothing is absorbed between the two.", "The transition across r²SCAN+rVV10's least direct gap, at Γ, is forbidden or nearly so: its Kane energy 2|p|²/m is under 0.01 eV. No transition at that point up to 3.0 eV higher has a mean Kane energy of 1 eV.", "The polarisations' onsets lie close together: their spread, from where one reaches 1 per μm to where all do, is 0.07 eV.", "Up to 8 eV, the mean ε₂, smoothed by 0.1 eV, has 6 peaks, of which the lowest in energy and the most prominent are 13 at 1.7 eV, 1.5 at 3.1 eV, 0.95 at 3.8 eV and 4.0 at 7.4 eV.", "Light of 589 nm lies above the direct gap, so the index there is the real part of a complex one, which we haven't tested and which can change fast with the wavelength. The mean index rises by 0.8026 from 656 to 486 nm, for an Abbe number of 0.3, which doesn't count, since the crystal absorbs at or near those wavelengths.", "Sunlight (AM1.5G) offers 44.5 mA/cm² above the band gap of 1.08 eV, of which a film 500 nm thick on a mirror, with no reflection at its front, absorbs 33.1 by direct transitions. With only the radiative loss of a perfect absorber with that gap, a film's efficiency would be 23.9%. That is as uncertain as the absorption near the edge.", "The shift exceeds the gap that it corrects, so the strength of the absorption near the edge is uncertain. r²SCAN+rVV10 misplaces the f levels of Ce, so the transitions from or to them are unreliable.", "Spin–orbit coupling, which is left out, narrows the least direct gap by 0.14 eV, and may move the onsets by as much."]}, "run_times": {"this_property": ["HSE06 single point with band energies (15 atoms, 36 k-points, bands at 3 k-points): 1.8 min on 16 vCPUs (Intel Xeon).", "r²SCAN+rVV10 single point with independent-particle optics (15 atoms, 100 k-points, 160 bands, k·p interpolation between the k-points): 2.3 min on 4 vCPUs (Intel Xeon).", "r²SCAN+rVV10 single point with independent-particle optics (15 atoms, 100 k-points, 1 k-point for the optics, 32 empty bands): 97 s on 4 vCPUs (Intel Xeon).", "Together these used 45 vCPU-minutes."]}}